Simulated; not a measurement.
{"material": "amorphous SiO₂/largely crystalline HfO₂ with an oxide layer of Cs", "family": "dipole layers between amorphous silica and largely crystalline hafnia", "design": {"dopant": "Cs", "codopant": null, "share": 50}, "added_cations_1e14_per_cm2": {"Cs": 7.26}, "method": "Learned potentials made this structure. NEP89 quenched the two films, and PET-MAD relaxed them, and then, with every mass set to 25 u, melted the middle of the stack at 5000 K, held it at 3200 K for 4.5 ps, cooled it to 1400 K in 9 ps and then to 100 K, and relaxed it. r²SCAN at 500 eV (PAW, Γ point, dipole correction) then relaxed it for up to 12 steps, towards 0.12 eV/Å. Atoms tagged 0 stayed where the potentials put them, and those tagged 2 moved as one body. The undoped stacks' and crystalline oxides' values were calculated beforehand in the DFT code, with the same PAW files. A threshold shift is the vacuum step of a blank, which is the same stack with a layer of HfO₂, less this stack's.", "check_against_measurements": "This method missed its check: for six elements, differences between mean shifts were 0.32 V off, where 0.25 was allowed and predicting no change gives 0.44. That supports a large change's direction, and not its size. The other quantities are unchecked. No measured shift was compared for Cs.", "limits": "There is no silicon channel, gate metal or fixed charge, and the layer was put at the interface by hand. The potentials have no explicit long-range electrostatics. PET-MAD's energies favour large dipoles more than r²SCAN's do, so it probably exaggerates differences between layers. The slab's free faces can set its gap. The melt's height is fixed by an assumed volume for each oxide, which the added thickness mostly repeats.", "note": "This is one small glass. Its step scatters from glass to glass by 0.6 to 1.2 V, depending on the layer, so only the mean of many is a prediction. A state's shares are as the DFT code divides it among the atoms, and another division would give other shares.", "zero_of_the_shifts": "The blank only adds HfO₂ to HfO₂, which should shift nothing, yet its vacuum step lies 0.26 ± 0.05 V from that of the stack with no layer, for an unknown cause. So the zero of these shifts is unsure by about that much, and those from the blank were mostly more negative than the measured ones.", "threshold_shift_of_all_cells_V": {"mean": -2.41, "standard_error": 0.131, "cells": 118, "mean_from_the_stack_with_no_layer": -2.133}, "r2SCAN": {"vacuum_step_hafnia_less_silica_eV": 2.062, "slab_gap_eV": 1.838, "highest_filled_state_shares": {"Si": 0.0, "O": 0.95, "Hf": 0.05, "Cs": 0.0}, "lowest_empty_state_shares": {"Si": 0.19, "O": 0.63, "Hf": 0.0, "Cs": 0.17}, "threshold_shift_V": -3.663, "largest_force_left_eV_per_angstrom": 0.158, "dopants": {"Cs": {"effective_coordination_number": 3.78, "oxygen_bond_angstrom": 2.971, "share_of_its_oxygens_on_Si": 0.32, "share_of_its_oxygens_on_Hf": 0.68}}, "Si_O_Si_bridges": 47, "oxygens_on_one_Si": 2, "O_O_bonds": 0}, "structure_from_the_learned_potentials": {"cell_angstrom": [10.5, 10.5, 31.0], "elements": "Si Si Si Si O Si O O O O O O O O Si O Si O O O O Si Si O Si O Si Si O Si O Si O O Si O O Si Si O Si O O O Si O Si O O O O O O O O Si O O O Si O O O O O O Si O O O Si O O O O Hf Hf Hf O O Hf O Hf O Hf O O Hf O O Hf Hf O O Hf Hf O O Hf Hf O O O O Hf O O Hf O Hf O O Hf O O O O O O O Hf O O O O Hf Hf O O O O O Hf Hf O O O O O O O O Hf Hf Cs O Cs Cs Cs O Cs Cs Cs O Cs O", "tags": "101101010100101010011001100100000010100100011100110111110010110101011110122222222111122111122121111111221112212121212212111211212211122212122222111111111111", "positions_angstrom": [[3.13, 0.401, 12.844], [0.029, 0.477, 6.479], [5.488, 1.072, 11.261], [1.407, 1.058, 10.148], [0.359, 4.674, 5.84], [9.584, 2.649, 11.17], [9.82, 3.483, 7.862], [9.211, 1.278, 11.977], [0.684, 6.24, 8.05], [2.516, 0.707, 14.242], [0.181, 1.954, 5.828], [3.672, 9.9, 8.132], [10.024, 7.65, 10.165], [10.15, 7.222, 5.851], [4.719, 3.805, 9.814], [7.643, 7.976, 5.929], [10.269, 6.24, 9.348], [6.54, 6.491, 7.727], [8.519, 3.264, 5.559], [4.973, 10.451, 10.242], [1.123, 8.362, 12.155], [5.299, 6.483, 8.739], [2.772, 0.63, 7.53], [4.298, 4.84, 13.385], [8.367, 10.453, 11.504], [7.267, 3.893, 7.782], [9.726, 9.904, 9.0], [3.283, 5.085, 12.219], [4.418, 3.445, 8.231], [9.18, 8.419, 6.356], [9.658, 9.838, 5.68], [4.358, 3.107, 6.66], [4.987, 6.878, 5.648], [2.139, 1.494, 8.758], [0.274, 5.133, 12.029], [1.559, 10.446, 6.688], [3.464, 9.244, 12.747], [0.732, 6.16, 6.42], [6.57, 6.749, 6.139], [5.23, 7.97, 9.398], [3.713, 6.039, 6.311], [9.44, 8.628, 7.975], [3.912, 6.239, 7.915], [5.539, 2.532, 10.512], [4.229, 9.242, 9.479], [3.216, 6.7, 11.842], [8.556, 4.02, 8.736], [9.779, 0.637, 7.924], [4.568, 1.149, 12.585], [9.921, 6.482, 12.514], [2.232, 6.563, 5.918], [0.473, 2.349, 10.452], [5.54, 5.243, 9.786], [6.872, 0.409, 11.88], [8.464, 3.156, 10.118], [10.125, 7.937, 11.747], [7.074, 5.351, 5.488], [8.817, 5.601, 9.06], [9.775, 3.851, 12.281], [9.993, 3.36, 6.251], [0.542, 5.318, 10.452], [2.269, 0.788, 11.482], [3.708, 4.437, 5.963], [0.532, 10.177, 9.929], [3.584, 1.677, 6.572], [1.68, 4.845, 12.756], [7.146, 3.866, 6.157], [3.479, 4.175, 10.837], [2.901, 8.723, 10.245], [8.423, 10.146, 9.933], [2.704, 8.211, 11.749], [5.812, 2.971, 5.927], [3.14, 6.174, 19.026], [0.604, 6.632, 25.459], [7.608, 6.632, 25.452], [4.108, 0.013, 23.981], [5.857, 2.678, 25.082], [7.607, 0.015, 23.983], [5.857, 4.148, 23.689], [9.359, 6.677, 23.496], [9.356, 2.678, 25.088], [1.451, 9.791, 19.268], [5.756, 1.221, 21.342], [0.232, 2.735, 21.202], [5.033, 6.898, 18.72], [5.858, 6.676, 23.496], [9.358, 4.149, 23.697], [8.2, 6.924, 17.654], [4.156, 0.009, 21.904], [7.39, 2.643, 21.124], [1.987, 7.872, 18.722], [7.608, 5.263, 23.978], [7.603, 3.826, 25.509], [2.361, 4.232, 20.39], [0.607, 5.265, 23.984], [9.369, 6.371, 21.047], [6.195, 7.992, 19.805], [10.361, 0.722, 16.894], [2.276, 10.02, 21.172], [2.243, 2.73, 21.518], [8.934, 6.294, 16.04], [8.746, 5.771, 19.167], [2.354, 1.429, 23.499], [2.356, 9.401, 23.698], [9.196, 1.568, 21.414], [6.092, 0.416, 19.565], [4.211, 5.477, 21.876], [0.605, 0.016, 23.984], [5.859, 1.426, 23.498], [10.165, 9.963, 18.272], [2.353, 6.68, 23.5], [0.556, 5.482, 21.957], [4.107, 5.264, 23.98], [5.695, 5.04, 19.384], [4.109, 6.63, 25.454], [2.805, 8.126, 20.728], [9.356, 9.4, 23.692], [4.108, 3.823, 25.507], [9.085, 0.525, 19.679], [5.858, 9.398, 23.692], [5.887, 4.502, 21.224], [7.54, 0.077, 21.836], [7.66, 5.375, 21.81], [0.606, 1.383, 25.459], [0.441, 8.195, 17.494], [7.521, 9.434, 20.023], [2.357, 2.677, 25.084], [8.907, 8.23, 20.818], [7.606, 9.074, 25.509], [0.604, 9.075, 25.51], [0.521, 0.079, 21.913], [4.625, 2.86, 21.345], [2.335, 6.102, 21.131], [2.356, 7.928, 25.086], [4.108, 9.072, 25.508], [0.607, 3.826, 25.512], [2.583, 1.308, 20.288], [7.607, 1.383, 25.458], [8.308, 8.967, 18.069], [4.106, 1.381, 25.453], [2.357, 4.15, 23.695], [9.356, 1.429, 23.502], [5.857, 7.926, 25.082], [9.356, 7.927, 25.082], [7.231, 5.356, 13.871], [3.758, 8.256, 17.687], [0.503, 4.133, 18.405], [0.407, 2.354, 14.75], [3.523, 0.801, 17.752], [0.72, 6.734, 19.885], [3.577, 5.046, 16.074], [7.491, 2.713, 18.16], [0.077, 8.804, 14.937], [9.03, 9.087, 12.204], [5.264, 8.99, 15.334], [6.243, 6.682, 17.121]]}, "structure_after_r2SCAN": {"cell_angstrom": [10.5, 10.5, 31.0], "elements": "Si Si Si Si O Si O O O O O O O O Si O Si O O O O Si Si O Si O Si Si O Si O Si O O Si O O Si Si O Si O O O Si O Si O O O O O O O O Si O O O Si O O O O O O Si O O O Si O O O O Hf Hf Hf O O Hf O Hf O Hf O O Hf O O Hf Hf O O Hf Hf O O Hf Hf O O O O Hf O O Hf O Hf O O Hf O O O O O O O Hf O O O O Hf Hf O O O O O Hf Hf O O O O O O O O Hf Hf Cs O Cs Cs Cs O Cs Cs Cs O Cs O", "tags": "101101010100101010011001100100000010100100011100110111110010110101011110122222222111122111122121111111221112212121212212111211212211122212122222111111111111", "positions_angstrom": [[3.078, 0.428, 12.868], [0.029, 0.477, 6.479], [5.442, 1.079, 11.291], [1.402, 1.063, 10.151], [0.359, 4.674, 5.84], [9.577, 2.642, 11.171], [9.82, 3.483, 7.862], [9.203, 1.266, 11.954], [0.684, 6.24, 8.05], [2.346, 0.796, 14.191], [0.181, 1.954, 5.828], [3.672, 9.9, 8.132], [10.024, 7.658, 10.177], [10.15, 7.222, 5.851], [4.685, 3.814, 9.824], [7.643, 7.976, 5.929], [10.269, 6.246, 9.367], [6.54, 6.491, 7.727], [8.519, 3.264, 5.559], [4.948, 10.45, 10.255], [1.095, 8.384, 12.18], [5.299, 6.483, 8.739], [2.772, 0.63, 7.53], [4.27, 4.781, 13.319], [8.342, 10.448, 11.508], [7.267, 3.893, 7.782], [9.726, 9.904, 9.0], [3.236, 5.09, 12.202], [4.418, 3.445, 8.231], [9.18, 8.419, 6.356], [9.658, 9.838, 5.68], [4.358, 3.107, 6.66], [4.987, 6.878, 5.648], [2.139, 1.494, 8.758], [0.243, 5.126, 12.038], [1.559, 10.446, 6.688], [3.433, 9.281, 12.766], [0.732, 6.16, 6.42], [6.57, 6.749, 6.139], [5.22, 7.977, 9.378], [3.713, 6.039, 6.311], [9.44, 8.628, 7.975], [3.912, 6.239, 7.915], [5.482, 2.536, 10.518], [4.209, 9.244, 9.501], [3.179, 6.715, 11.861], [8.556, 4.02, 8.736], [9.779, 0.637, 7.924], [4.529, 1.168, 12.61], [9.9, 6.478, 12.516], [2.232, 6.563, 5.918], [0.457, 2.344, 10.429], [5.534, 5.24, 9.772], [6.854, 0.438, 11.852], [8.461, 3.143, 10.101], [10.108, 7.943, 11.777], [7.074, 5.351, 5.488], [8.817, 5.601, 9.06], [9.76, 3.837, 12.274], [9.993, 3.36, 6.251], [0.517, 5.305, 10.454], [2.293, 0.791, 11.441], [3.708, 4.437, 5.963], [0.54, 10.174, 9.903], [3.584, 1.677, 6.572], [1.65, 4.853, 12.75], [7.146, 3.866, 6.157], [3.421, 4.218, 10.78], [2.892, 8.711, 10.261], [8.424, 10.137, 9.928], [2.681, 8.235, 11.792], [5.812, 2.971, 5.927], [2.31, 5.908, 19.24], [-0.374, 6.322, 25.525], [6.63, 6.321, 25.518], [3.129, -0.297, 24.047], [4.878, 2.367, 25.148], [6.629, -0.295, 24.049], [4.878, 3.838, 23.755], [8.381, 6.366, 23.562], [8.378, 2.367, 25.154], [0.516, 9.445, 19.222], [4.798, 0.903, 21.41], [-0.716, 2.428, 21.331], [4.198, 6.596, 18.831], [4.88, 6.365, 23.562], [8.379, 3.838, 23.764], [7.699, 6.664, 17.768], [3.147, -0.264, 21.936], [6.409, 2.337, 21.223], [1.028, 7.477, 18.834], [6.629, 4.952, 24.044], [6.625, 3.515, 25.575], [1.409, 3.913, 20.502], [-0.371, 4.954, 24.05], [8.413, 5.991, 21.096], [5.053, 7.87, 19.966], [9.585, 0.166, 16.751], [1.271, 9.745, 21.197], [1.319, 2.41, 21.624], [8.258, 5.854, 16.135], [7.898, 5.325, 19.204], [1.375, 1.118, 23.565], [1.378, 9.091, 23.764], [8.253, 1.266, 21.486], [5.143, 0.187, 19.579], [3.253, 5.143, 21.958], [-0.373, -0.295, 24.05], [4.88, 1.115, 23.564], [9.187, 9.662, 18.306], [1.375, 6.369, 23.566], [-0.421, 5.189, 22.024], [3.129, 4.953, 24.046], [4.804, 4.757, 19.496], [3.13, 6.32, 25.52], [1.718, 7.828, 20.803], [8.378, 9.089, 23.758], [3.129, 3.512, 25.573], [8.174, 0.293, 19.685], [4.879, 9.087, 23.758], [4.927, 4.167, 21.345], [6.591, -0.26, 21.861], [6.707, 5.063, 21.859], [-0.372, 1.072, 25.525], [-0.8, 7.72, 17.733], [6.544, 9.164, 20.038], [1.378, 2.367, 25.15], [7.944, 7.832, 20.623], [6.627, 8.763, 25.575], [-0.375, 8.765, 25.576], [-0.475, -0.24, 21.952], [3.647, 2.527, 21.401], [1.396, 5.778, 21.251], [1.377, 7.617, 25.152], [3.129, 8.762, 25.574], [-0.371, 3.515, 25.578], [1.529, 1.035, 20.292], [6.629, 1.072, 25.524], [7.276, 8.785, 18.069], [3.128, 1.07, 25.519], [1.379, 3.839, 23.761], [8.378, 1.118, 23.568], [4.879, 7.615, 25.148], [8.378, 7.616, 25.148], [7.058, 5.261, 13.788], [2.745, 7.767, 17.598], [-0.318, 3.634, 18.514], [-0.086, 1.986, 14.904], [2.645, 0.484, 17.874], [-0.184, 6.262, 19.879], [3.328, 4.889, 16.011], [6.527, 2.703, 18.29], [0.14, 8.246, 15.223], [9.0, 9.087, 12.213], [5.154, 8.976, 16.036], [5.614, 6.501, 17.356]]}, "run_times": ["melt and quench of 2 cells with the learned potential PET-MAD, 64 runs (156 atoms): 2,062 to 5,764 s each on 4 vCPUs (AMD EPYC, Intel Xeon).", "r²SCAN relaxation, 125 runs (156 atoms): 145 to 1,074 s each on 16 vCPUs (AMD EPYC, Intel Xeon).", "HSE06 single point, 4 runs (156 atoms): 440 to 993 s each on 16 vCPUs (AMD EPYC, Intel Xeon)."]}